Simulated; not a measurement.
{"formula": "BiCu2RuO6", "space_group": "C2/c", "property": "magnetocrystalline anisotropy and orbital moments", "method": {"name": "r²SCAN with spin–orbit coupling, by second variation with a local stand-in for r²SCAN's exchange–correlation kernel in the spins' response", "program": "dft", "known_error": "On insulators with first-row d³ or high-spin d⁵ ions in our tests, it missed the measured anisotropy by up to 0.35 meV per magnetic atom."}, "notes": ["The finest k-mesh has 1,536 points, with 144 empty bands and a smearing of 0.1 eV.", "In the calculated order, spins are opposed in all of the Cu–Ru pairs at 3.21 Å and in none of the Cu–Cu pairs at 3.34 Å. The real crystal's pattern can be another.", "An element's sites are numbered as they come in the structure.", "The remaining notes are on the crystal's structure and ground state.", "The magnetic orders were compared without spin–orbit coupling, which is strong on Ru, and can change which is lowest.", "r²SCAN+U can choose the wrong magnetic order, or give one to a crystal that really has none.", "Where Cu is beyond divalent, the gap and the moments can be false: r²SCAN with a U gave both to LaCuO₃, whose films are paramagnetic metals (Wang et al., arXiv:2504.07369, 2025)."], "caution": "Some of these results are doubtful; see the notes after them.", "structure": {"cell": {"a": 8.789, "b": 10.65, "c": 5.486, "beta": 91.93}, "sites": [["Bi", "4e", 0, 0.1438, 0.25], ["Cu", "8f", 0.1969, 0.4104, 0.3058], ["Ru", "4e", 0, 0.6881, 0.25], ["O", "8f", 0.1085, 0.2943, 0.0677], ["O", "8f", 0.1251, 0.1808, 0.6072], ["O", "8f", 0.1434, 0.4365, 0.6522]], "relaxed_in": "r²SCAN+U (U = 3 eV on Cu)", "starting_structure": "a calculated one from the Alexandria database"}, "values": {"anisotropy_constant_MJ_per_m3": null}, "ground_state": {"method": "r²SCAN+U", "program": "dft", "energy_above_hull_meV_per_atom": 127, "magnetic_order": "ferrimagnetic"}, "notes_on_the_results": {"notes": ["None of the figures below is given as a value, since r²SCAN loses the gap that the crystal has in its ground state.", "Spin–orbit coupling is added to the collinear state by second variation. In r²SCAN the spin moments within atomic spheres are Cu −0.48, Ru 1.31, O1 0.04 μB. This calculation leaves out the U, so its moments and gap differ from the ground state's. The net spin moment gives μ₀M = 0.09 T. The magnetic atoms are taken to be those of Cu and Ru.", "The easiest direction comes out as [0.46 0 1]. Spins along b cost 0.303 meV per magnetic atom more, and along [−0.86 0 1], the hardest, 0.650. The barrier between the first two is K = 1.14 MJ/m³, to within about 0.01 from the k-points and their smearing.", "Orbital moments within atomic spheres, in second variation, with the spins along [0.46 0 1] and then along b, and positive where parallel to the atom's spin: Cu 0.028 and 0.035; Ru −0.018 and −0.023; O1 −0.003 and 0.005 μB.", "The remaining notes are on the crystal's structure and ground state.", "The crystal's relaxation moved far from the starting structure.", "The crystal has moments on Ru, which has no U, and in our tests on such compounds the gap in r²SCAN+U was typically a third of HSE06's."]}, "run_times": {"this_property": ["r²SCAN single point with force-theorem magnetic anisotropy, 3 runs (20 atoms, spin-polarised): from 44 s (54 k-points) to 7.3 min (192 k-points, 1,536-point k-mesh for the non-self-consistent bands) on 16 vCPUs (AMD EPYC), summing to 9.7 min.", "pymatgen, Ewald sums of magnetic dipoles: 1 s on 4 vCPUs (AMD EPYC).", "Together these used 2.6 vCPU-hours."]}}